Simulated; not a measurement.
{"step": "HCHO* → CH2* + O*", "covered_by": "acac*, 5 in the cell, or 3.1 a nm²", "abbreviations": {"acac": "acetylacetonate, C5H7O2"}, "face": "Ir(111)", "about": "Part of a network of reactions for the thermal atomic layer deposition of Ir on itself. The slab was cut from the crystal at rev-vdW-DF2's lattice (a = 3.859 Å), and is 11.1 Å thick, with its lowest 67% of atoms held. In rev-vdW-DF2's tests of this slab with Cl, CO and an adatom, a finer k-mesh than the energies' moved an energy of adsorption by up to 0.02 eV (1.0%), a wider cell (where the site was the same) by 0.05 eV (2.3%), and more held layers by 0.06 eV (2.9%), where the percentages are of those energies' mean size.", "method": "Plane-wave PAW DFT in our DFT code. rev-vdW-DF2 made the structures and vibrations, from starts that learned potentials proposed, and r²SCAN+rVV10, optB88-vdW and RPBE are single points on those structures. optB88-vdW is close kin to rev-vdW-DF2, so their agreement shows little. RPBE has no dispersion, so it binds large fragments too weakly, to the slab and to each other. A star marks what is adsorbed. Energies are electronic, with no zero-point energy unless they say so. PET-MAD ran with D3 dispersion. The slab is Ir150, with its lowest 100 atoms held, in a cell of 1.61 nm² by 30 Å, with a dipole correction. Its k-mesh is 2×2 shifted for structures and 3×3 shifted for energies, which are extrapolated from a Gaussian smearing of 0.2 eV. Each energy had a search for lower electronic states. rev-vdW-DF2's also tested for a magnet, and the other methods have spin only where it found one. In a bond or a structure the slab's atoms are marked (s) and the layer's (l), and z is from the slab's highest atom under the layer alone. Atoms count as bonded within 1.22 times the sum of their covalent radii plus 0.1 Å, and hollows of different stacking aren't told apart. Wavenumbers are with the slab held still, so by the reduced mass the stretch of a bond to one of its atoms is too low, by up to about half where that atom is much the lighter. The layer is held still too, so the stretch of a heavy atom's bond to one of its light atoms can be several times too low. The layer's copies are spectators, and whatever the equation names is added to them. Every structure has that same count, which stay whole on the slab but are arranged anew, and its energy is taken against the layer alone, as its own search arranged it, which needn't be the lowest way. What is added can squeeze the spectators into the rest of a small cell, which can cost more than on a wide face at this coverage. Only a metal atom that is added, bare or in a complex, may bond to spectators, and not if one of its ligands is their like. Any other bond to one counts as another species, and so as another step. Whether such a layer would form, or last at a process's temperature, isn't tested here. Each reactant and product is at its lowest found, in a cell of its own with the whole layer.", "the_layer_alone_in_rev-vdW-DF2": {"copies_by_their_bonds": {"C to 1 Ir; O to 1 Ir (×2)": 3, "C to 1 Ir (×2); O to 1 Ir (×2)": 2}}, "search": "The learned potential PET-MAD began 18 scans and 40 guesses with the bonds half made, tried tops in 64 further arrangements of the spectators, and refined the lowest. DFT tried 3 of its lowest paths, and a lower one may exist. Moves between sites, of the spectators too, are taken to be faster than the step.", "known_errors": ["Against 15 barriers of small molecules on Ru, Rh, Ir and NiAl, derived from measurements (three are those of functionals that match molecular beams, one of them RPBE), the mean absolute error was 0.41 eV (46% of the mean size) in rev-vdW-DF2, 0.50 (55%) in r²SCAN+rVV10, 0.35 (39%) in optB88-vdW and 0.16 (18%) in RPBE. On average rev-vdW-DF2 put the 7 from the gas 0.56 eV (77%) too low, the 5 splittings on the surface 0.29 eV (31%) too low and the 3 recombinations 0.28 eV (22%) too high. In rev-vdW-DF2, 29 differences between them of over 0.2 eV (0.87 on average) were 58% off, and 86% had the right sign. So rev-vdW-DF2 missed our pass mark (0.2 eV and 25%, with differences under 50% off and 85% right in sign). RPBE met it. Trends between faces are barely tested. No measured case had a halogen, a precursor or a large ligand, or was on Mo or a silicide.", "That check is of clean faces. Among spectators only two values were checked, water's binding among O on Ru and CO's barrier to burning among O on Rh (with 0.44 of a layer, against the measured 0.5), and the mean absolute error was 0.18 eV (20% of the mean size) in rev-vdW-DF2, 0.33 (37%) in r²SCAN+rVV10, 0.18 (21%) in optB88-vdW and 0.27 (30%) in RPBE. These are too few for a pass.", "A lower arrangement may exist. A fragment that is no step's reactant has seldom had such a start.", "Of 161 random states and tops on covered faces, a search twice as long from another seed found one lower by over 0.1 eV for 29 (18%), by 1.12 eV at most, and only a higher one for 25. It found one for 1 of the 2 that had none.", "In 14 random cases with no spin in the narrower cells, VASP's r²SCAN+rVV10 gave the saddles' heights over their two ends within 0.008 eV of this program's on average (1.0% of their mean size), and 0.04 eV at worst."], "outcome": "The top is a saddle that was converged on DFT's forces, with a negative curvature along its mode. DFT relaxations from its two sides gave the structures before and after it. Those could stop at 0.05 eV/Å, so either may be a shelf and no true minimum.", "top_above_the_reactants_eV": {"covered": {"rev-vdW-DF2": 1.46, "r²SCAN+rVV10": 1.5, "optB88-vdW": 1.57, "RPBE": 1.85, "range": "0.39 eV, 24% of their mean size (0.11 eV without RPBE)"}, "clean": {"rev-vdW-DF2": 0.98, "r²SCAN+rVV10": 1.03, "optB88-vdW": 0.95, "RPBE": 0.98}}, "top_above_the_free_molecule_eV": {"covered": {"r²SCAN+rVV10": 0.41, "optB88-vdW": 0.79, "RPBE": 2.13, "signs": "agree"}, "clean": {"rev-vdW-DF2": -0.09, "r²SCAN+rVV10": -0.3, "optB88-vdW": -0.08, "RPBE": 0.71}}, "top_above_the_products_eV": {"covered": {"rev-vdW-DF2": 1.44, "r²SCAN+rVV10": 1.62, "optB88-vdW": 1.45, "RPBE": 1.63, "range": "0.19 eV, 12% of their mean size (0.18 eV without RPBE)"}, "clean": {"rev-vdW-DF2": 1.15, "r²SCAN+rVV10": 1.25, "optB88-vdW": 1.1, "RPBE": 1.12}}, "reaction_energy_eV": {"covered": {"rev-vdW-DF2": 0.02, "r²SCAN+rVV10": -0.12, "optB88-vdW": 0.11, "RPBE": 0.23, "range": "0.35 eV, 292% of their mean size (0.23 eV without RPBE)", "signs": "differ"}, "clean": {"rev-vdW-DF2": -0.17, "r²SCAN+rVV10": -0.21, "optB88-vdW": -0.15, "RPBE": -0.14}}, "rise_of_the_top_from_the_clean_face_eV": {"r²SCAN+rVV10": 0.71, "optB88-vdW": 0.87, "RPBE": 1.41, "signs": "agree"}, "rates": {"about": "By transition-state theory, at kT/h over the highest in free energy of the top and the two sides, with no tunnelling, diffusion or count of equivalent paths. Where two fragments meet, a constant is per site, and is to be multiplied by both coverages. The adsorbate's atoms vibrate harmonically on a rigid slab, with imaginary modes and those under 50 cm⁻¹ raised to that, which understates the entropy of what is loosely bound. They leave out the layer's own vibrations and the entropy of its arrangements.", "°C": [200, 300, 400], "forward": {"rev-vdW-DF2_zero_point_change_to_the_top_eV": -0.06, "rev-vdW-DF2_prefactor_over_the_top_at_300_°C_per_s": "5.2e+12", "log10_rate_constant_per_s": {"rev-vdW-DF2": [-2.3, 0.3, 2.2], "r²SCAN+rVV10": [-2.7, 0.0, 2.0], "optB88-vdW": [-3.4, -0.6, 1.4], "RPBE": [-6.5, -3.1, -0.7], "range": [4.2, 3.4, 2.9], "range_without_RPBE": [1.1, 0.9, 0.8]}}, "backward": {"rev-vdW-DF2_zero_point_change_to_the_top_eV": 0.05, "rev-vdW-DF2_prefactor_over_the_top_at_300_°C_per_s": "1.2e+13", "log10_rate_constant_per_s": {"rev-vdW-DF2": [-2.9, 0.0, 1.9], "r²SCAN+rVV10": [-4.7, -1.6, 0.6], "optB88-vdW": [-3.0, -0.1, 1.9], "RPBE": [-4.8, -1.7, 0.6], "range": [1.9, 1.7, 1.3], "range_without_RPBE": [1.8, 1.6, 1.3]}}, "from_the_gas": {"about": "Of an ideal gas that is trapped at every collision, and then either leaves or takes this step, on 15 sites a nm². It assumes a free way to where the path begins, which may be a ready hole in the layer, so the real chance may be orders of magnitude lower.", "collisions_per_site_and_s_at_10_Pa": [15000.0, 13000.0, 12000.0], "log10_chance_per_collision_if_the_way_in_is_free": {"rev-vdW-DF2": [-11.9, -10.6, -9.6], "r²SCAN+rVV10": [-9.3, -8.4, -7.7], "optB88-vdW": [-13.3, -11.7, -10.5], "RPBE": [-27.5, -23.4, -20.5], "range": [18.2, 15.0, 12.8], "range_without_RPBE": [4.0, 3.3, 2.8]}}}, "in_rev-vdW-DF2": {"apart": {"HCHO*": "C to 1 Ir; O to 1 Ir", "CH2*": "C to 3 Ir; H to 1 Ir", "O*": "O to 3 Ir"}, "along_the_path": {"before": {"eV_against_the_top_on_the_structures_mesh": -0.91, "parting_C1–O4_Å": 1.42, "bonded": "C to 1 Ir; O to 2 Ir"}, "top": {"eV_against_the_top_on_the_structures_mesh": 0.0, "parting_C1–O4_Å": 2.05, "bonded": "C to 1 Ir; O to 2 Ir"}, "after": {"eV_against_the_top_on_the_structures_mesh": -0.79, "parting_C1–O4_Å": 2.49, "bonded": "C to 2 Ir; O to 3 Ir"}}, "at_the_top": {"bonds_to_the_slab_Å": {"C1–Ir(s)": [1.95], "O4–Ir(s)": [2.09, 2.09]}, "own_bonds_Å": {"C1–H2": 1.09, "C1–H3": 1.09}, "bader_charge_e": -0.8, "bader_charges_e": {"C1": -0.09, "H2": 0.03, "H3": 0.06, "O4": -0.8}, "work_function_eV": {"the_layer_alone": 3.24, "with_it": 3.26}, "wavenumbers_cm-1": "429i 230 247 281 459 619 691 754 970 1336 3020 3138", "to_the_nearest_spectators_Å": ["H3–H(l) 1.93", "O4–H(l) 2.31", "O4–H(l) 2.84"], "structure_Å": "C1 0.00 0.00 1.80; H2 0.32 0.90 2.33; H3 -0.53 -0.71 2.42; O4 -1.76 0.95 1.36; Ir(s) 0.62 -0.44 0.01; Ir(s) -2.06 -0.44 -0.17; Ir(s) -0.72 1.93 -0.17; H(l) -1.19 -2.30 3.31; H(l) -3.21 1.60 3.03; H(l) -1.79 3.58 2.45"}}, "notes": ["Some of the clean face's values are from a cell of another width.", "In RPBE the reactant lies above the free molecule at this structure, so barriers and rates from that state mean little there."], "doubts": ["Some of these results are doubtful; see the notes after them."], "notes_on_the_results": {"doubts": ["In rev-vdW-DF2 1 of 3 starts of HCHO* on the clean face didn't stay as they were. The lowest of those became HCO* + H*, 0.55 eV below the given state, which may be short-lived.", "In rev-vdW-DF2 1 of 2 starts of CH2* on the clean face didn't stay as they were. The lowest of those became CH* + H*, 0.62 eV below the given state, which may be short-lived."]}, "run_times": ["a search for a fragment's layers with the learned potential PET-MAD (276 atoms): 7,503 s on 16 vCPUs (AMD EPYC).", "anneals by molecular dynamics, and relaxations with a learned potential, and not DFT (220 atoms): 168 s on one shared H100.", "relaxations with a learned potential, and not DFT (220 atoms): 5 s on one shared H100.", "rev-vdW-DF2 relaxation of a slab in our DFT code, 5 runs (220 atoms): 433 to 1,259 s each on 16 vCPUs (AMD EPYC).", "a run of our DFT code that needed more memory (220 atoms): 724 s on 32 vCPUs (AMD EPYC).", "rev-vdW-DF2 single point on a slab in our DFT code, with a search for lower electronic states (220 atoms): 925 s on 60 vCPUs (Intel Xeon).", "a search for a fragment's poses with the learned potential PET-MAD (154 atoms): 419 s on 16 vCPUs (AMD EPYC).", "a search for a step's saddles with the learned potential PET-MAD, 2 runs (154 to 224 atoms): 2,572 to 7,117 s each on 16 vCPUs (Intel Xeon).", "a search for a fragment's poses among spectators with the learned potential PET-MAD (224 atoms): 1,793 s on 16 vCPUs (Intel Xeon).", "rev-vdW-DF2 search for a saddle and its ends in our DFT code, with the learned potential PET-MAD choosing the steps (224 atoms): 2,875 s on 16 vCPUs (AMD EPYC).", "rev-vdW-DF2 single point on a slab in our DFT code, with a search for lower electronic states, 2 runs (220 to 224 atoms): 835 to 3,268 s each on 32 vCPUs (AMD EPYC, Intel Xeon).", "r²SCAN+rVV10 single point on a slab in our DFT code, with a search for lower electronic states, 2 runs (220 to 224 atoms): 531 to 532 s each on 32 vCPUs (AMD EPYC).", "optB88-vdW single point on a slab in our DFT code, with a search for lower electronic states, 2 runs (220 to 224 atoms): 139 to 193 s each on 32 vCPUs (AMD EPYC, Intel Xeon).", "RPBE single point on a slab in our DFT code, with a search for lower electronic states, 2 runs (220 to 224 atoms): 128 to 131 s each on 32 vCPUs (AMD EPYC).", "rev-vdW-DF2 single point on a slab in our DFT code, with a search for lower electronic states (220 atoms): 176 s on 16 vCPUs (AMD EPYC).", "rev-vdW-DF2 force constants of an adsorbate by finite differences in our DFT code (224 atoms): 2,208 s on 16 vCPUs (Intel Xeon)."]}